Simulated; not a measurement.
{"formula": "LaPtAs", "space_group": "P6_3/mmc", "property": "plasma frequency and Fermi velocity", "method": {"name": "r²SCAN", "program": "The DFT code and BoltzTraP2 26.3.1", "known_error": "In our tests on 28 metals, its plasma frequencies missed the measured ones by 13% in the median and were mostly too high, most of all in the magnets Fe and FeSn, at 1.7 and 2.6 times the measured."}, "notes": ["BoltzTraP2 interpolated the bands from 455 irreducible k-points. The sums over the Fermi surface are at 300 K, without spin–orbit coupling. The plasma frequency is Drude's, unscreened. All electrons are taken to have one mean free path λ, which isn't calculated. Correlations that make electrons heavier are left out."], "structure": {"cell": {"a": 4.376, "c": 16.307}, "sites": [["La", "2a", 0, 0, 0], ["La", "2b", 0, 0, 0.25], ["Pt", "4f", "1/3", "2/3", 0.1289], ["As", "4f", "1/3", "2/3", 0.6214]], "relaxed_in": "r²SCAN", "starting_structure": "a calculated one from the Alexandria database"}, "values": {"plasma_frequency_eV": 1.55, "rms_fermi_velocity_1e5_m_per_s": 3.22, "resistivity_times_mean_free_path_1e-16_ohm_m2": 75.1, "lowest_plasma_frequency_eV": 1.22, "highest_plasma_frequency_eV": 1.7, "resistivity_times_mean_free_path_along_best_axis_1e-16_ohm_m2": 69.1, "resistivity_times_mean_free_path_along_worst_axis_1e-16_ohm_m2": 90.7}, "ground_state": {"method": "r²SCAN", "program": "dft", "energy_above_hull_meV_per_atom": 0, "magnetic_order": "none"}, "notes_on_the_results": {"notes": ["The plasma frequency is 1.70 eV in the ab plane and 1.22 along c, with a root mean square of 1.55. On their own k-mesh, these sums have 0.20 states per eV and atom at the Fermi level.", "The resistivity times λ is 69.1 × 10⁻¹⁶ Ω m² in the ab plane and 90.7 along c, with a harmonic mean of 75.1."]}, "run_times": {"this_property": ["r²SCAN single point with band energies (12 atoms, 243 k-points, bands at 32 k-points): 13 s on 4 vCPUs (AMD EPYC).", "r²SCAN single point with band energies, 6 runs (12 atoms, 243 k-points): from 11 s (bands at 81 k-points) to 32 s (bands at 455 k-points) on 16 vCPUs (AMD EPYC), summing to 2.0 min.", "BoltzTraP2, band interpolation and Boltzmann transport, 4 runs (12 atoms): from 3 s (9 bands, 32 irreducible k-points) to 6 s (10 bands, 455 irreducible k-points) on 4 vCPUs (AMD EPYC), summing to 18 s.", "Together these used 35 vCPU-minutes."]}}